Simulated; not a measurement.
{"formula": "Ti2RuPdSb2", "space_group": "I-42d", "property": "second-order optical susceptibility", "method": {"name": "r²SCAN perturbation theory to third order, for the electrons at low frequency with the ions held", "program": "The DFT code, with our own scripts for the figures over directions", "known_error": "In our tests on CdTe, ZnGeP₂, GaAs and ZnO, whose gaps in r²SCAN are under 1.5 eV, the largest entries were 1.2, 1.2, 1.35 and 3.2 times those measured with infrared light (ZnO's by Zu et al., arXiv:2304.14532), and a smaller entry was far rougher."}, "notes": ["The response has local fields but no excitons, and keeps r²SCAN's own gap, which is about 0.8 eV on its k-mesh, though a mesh can miss the band edges.", "d is half of χ⁽²⁾, in Voigt's notation with x, y and z along a, b and c. Symmetry, and Kleinman's at low frequency, gives the entries that aren't listed, and all change sign in the inverted crystal.", "A powder's d is Kurtz and Perry's root mean square over orientations, which ignores phase matching. The largest d is a size, without its sign.", "Miller's ratio is the powder's d over the cube of the mean linear susceptibility.", "A direction in square brackets is a lattice vector's.", "The values leave out spin–orbit coupling."], "caution": "The crystal's structure or ground state is in some doubt; see the notes after the results.", "structure": {"cell": {"a": 6.149, "c": 12.252}, "sites": [["Ti", "8d", 0.239, 0.25, 0.125], ["Ru", "4a", 0, 0, 0], ["Pd", "4b", 0, 0, 0.5], ["Sb", "8d", 0.7522, 0.25, 0.125]], "relaxed_in": "r²SCAN", "starting_structure": "a calculated one from the Open Quantum Materials Database"}, "values": {"powder_d_pm_per_V": 21.9, "largest_d_with_pump_and_harmonic_polarised_alike_pm_per_V": 29.9, "light_polarised_for_that_d": "along [221]", "d_pm_per_V": {"d14": -25.9}, "refractive_indices_for_light_polarised": {"across c": 4.377, "along c": 4.393}, "miller_ratio_pm_per_V": 0.004}, "ground_state": {"method": "r²SCAN", "program": "dft", "energy_above_hull_meV_per_atom": 0, "magnetic_order": "none"}, "notes_on_the_results": {"notes": ["The remaining notes are on the crystal's structure and ground state.", "Without spin–orbit coupling, a narrow gap in r²SCAN of a compound of Sb, Te, Hg or Tl can be too wide as well as too narrow."]}, "run_times": {"this_property": ["r²SCAN DFPT Raman tensors and χ⁽²⁾ with their ground state (12 atoms, 4×4×4 k-mesh, 5×5×5 k-mesh for the density and further k-points of its own for the field's response): 3.0 min on 16 vCPUs (Intel Xeon)."]}}